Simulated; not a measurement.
{"material": "amorphous In₈₇Zn₁₃ oxide", "family": "amorphous oxide semiconductors", "design": {"base": "In", "second": "Zn", "second_percent": 13, "third": null, "third_percent": 0, "fourth": null, "fourth_percent": 0}, "nominal_atomic_percent": {"In": 35.73, "O": 58.93, "Zn": 5.34}, "method": "One cell of this glass, which learned potentials quenched from the melt and DFT then relaxed. One cell's values scatter about the glass's. Springs kept the hot anions from pairing. So fast a quench leaves more disorder than a real glass has, and the composition may really crystallise or unmix. VASP then calculated the cells in r²SCAN+rVV10 at one k-point, without spin. A cell counts as relaxed if no force is over 0.15 eV/Å. A learned potential proposes how the ions follow a strain or a field, and directions in which it slides are pinned. That can leave one cell's modulus a fifth too high. The moduli are Voigt's averages, an upper bound. Neighbours are counted within 1.32 times the cation's usual distance to its three nearest anions, and their means are over the cations. The mean bond length averages each kind of bond's median. The formation energy is from the elements' crystals and molecules, whose runs had their own cutoff and k-meshes, with no correction. The electrons' responses are plain r²SCAN's. ε∞ is from our DFT code, by perturbation theory on a 3×3×3 mesh, with the cells as VASP had relaxed them. The ions' part of κ is VASP's, with Born charges from a finite field at one k-point. The spectrum is VASP's, of independent electrons on a 3×3×3 mesh, with the empty bands raised by HSE06's shift. Tauc's line is fitted where α is 30,000 to 200,000 per cm, and no gap is given where it ends well below the cells' lowest transitions. The index is at 633 nm, from our DFT code's ε∞, with that spectrum's dispersion.", "check_against_measurements": {"summary": "Against measurements on dense films and bulk glasses of oxides and oxynitrides, this method's mean error, and its root-mean-square error in a change, were: density 1% low and 5% (45 cases); Young's modulus 18% low and 21% (29 cases); index 1% high and 3% (34 cases); dielectric constant κ 3% low and 37% (76 cases); Tauc gap 13% low and 23% (31 cases, and 1 with no value). Over amorphous materials of all sorts, they were 1% high and 2% for 50 bond lengths, and 1% high and 13% for 53 coordination numbers. No formation energy or thermal conductivity was compared. Those cases had ε∞ from VASP's finite field at one k-point, so the index and κ with our DFT code's ε∞ haven't been compared with measurements.", "properties": {"density": {"bar": "met", "least_change_taken_as_resolved": "12%"}, "Young's modulus": {"bar": "missed, with an error in a change of 21% (23% among films), against a bar of 11% and 64% for predicting no change", "least_change_taken_as_resolved": "26%"}, "refractive index": {"bar": "missed, with an error in a change of 4.1% among films, against a bar of 3.5% and 19% for predicting no change", "least_change_taken_as_resolved": "7%"}, "dielectric constant κ": {"bar": "missed, with an error in a change of 37% (45% among films), against a bar of 15% and 90% for predicting no change", "least_change_taken_as_resolved": "57%"}, "mean bond length": {"bar": "missed, with an error in a change of 2.7% among films, against a bar of 2% and 22% for predicting no change", "least_change_taken_as_resolved": "4%"}, "mean coordination number": {"bar": "missed, with an error in a change of 13% (15% among films), against a bar of 10% and 69% for predicting no change", "least_change_taken_as_resolved": "17%"}}}, "atoms_in_the_cell": {"In": 36, "O": 60, "Zn": 6}, "density_g_per_cm3": 6.593, "youngs_modulus_gpa": 96.854, "mean_coordination": 5.19, "mean_bond_length_angstrom": 2.127, "formation_energy_ev_per_atom": -1.729, "static_dielectric_constant": 16.398, "refractive_index": 2.225, "bulk_modulus_gpa": 101.884, "shear_modulus_gpa": 36.097, "electronic_dielectric_constant": 4.561, "hse06_gap_between_levels_at_gamma_ev": 1.498, "failures": [], "structure_from_the_learned_potential": {"cubic_cell_side_angstrom": 11.167, "positions_angstrom": {"In": [[6.68, 4.191, 3.432], [3.861, 1.139, 11.146], [9.798, 7.465, 0.803], [1.32, 10.879, 8.406], [1.061, 10.086, 0.625], [10.256, 8.209, 7.878], [8.026, 5.737, 9.127], [8.998, 10.337, 2.048], [3.603, 0.534, 6.513], [0.44, 2.445, 5.886], [0.751, 1.971, 2.293], [5.485, 7.115, 4.274], [1.182, 5.194, 1.47], [6.903, 1.943, 0.586], [6.191, 10.392, 4.558], [2.509, 8.022, 6.586], [9.335, 4.086, 0.487], [8.653, 4.877, 6.075], [4.652, 6.208, 9.367], [1.001, 2.426, 10.256], [3.441, 2.998, 8.513], [0.265, 10.289, 5.297], [4.477, 8.811, 1.393], [6.219, 0.835, 8.326], [8.995, 8.094, 4.323], [4.047, 9.383, 9.275], [9.265, 0.181, 10.102], [5.696, 4.01, 6.512], [8.719, 10.903, 6.844], [1.219, 8.065, 3.123], [3.632, 2.372, 3.684], [2.392, 5.219, 5.159], [1.871, 7.367, 10.25], [9.005, 1.826, 3.841], [0.224, 5.137, 8.126], [4.042, 4.205, 0.83]], "O": [[4.934, 2.314, 1.636], [1.175, 6.221, 6.557], [4.965, 3.718, 4.516], [6.014, 10.028, 8.955], [0.745, 7.621, 1.008], [0.03, 6.94, 9.307], [3.062, 0.858, 8.815], [7.774, 0.063, 3.528], [7.894, 3.273, 4.864], [6.597, 5.729, 5.605], [0.784, 9.239, 7.23], [4.552, 10.433, 0.089], [10.192, 9.732, 0.322], [8.906, 6.657, 7.409], [3.617, 9.774, 7.214], [8.337, 6.13, 11.165], [10.266, 5.528, 1.747], [3.072, 2.97, 10.58], [3.947, 7.784, 10.814], [9.621, 9.189, 5.974], [9.203, 9.81, 8.638], [1.891, 9.54, 9.962], [8.683, 2.366, 10.659], [5.549, 5.146, 10.954], [10.29, 3.772, 6.843], [7.472, 4.119, 7.776], [1.471, 0.639, 6.423], [10.081, 0.836, 5.529], [6.738, 11.16, 6.39], [10.101, 0.944, 2.267], [4.303, 4.742, 7.891], [3.167, 7.425, 8.487], [7.882, 3.253, 1.988], [10.885, 3.13, 3.89], [2.009, 9.142, 4.775], [5.88, 5.912, 2.604], [3.709, 6.784, 5.267], [2.602, 3.773, 2.342], [1.37, 3.4, 8.423], [8.586, 8.272, 2.305], [4.879, 9.051, 3.465], [9.35, 6.093, 4.553], [11.09, 0.891, 9.386], [5.638, 1.821, 10.083], [6.428, 6.994, 8.626], [7.733, 11.114, 0.419], [1.243, 6.011, 3.501], [10.738, 9.324, 3.489], [4.89, 2.091, 7.177], [2.37, 3.21, 5.439], [4.411, 0.451, 4.571], [6.981, 8.388, 5.173], [1.704, 0.907, 0.583], [9.792, 4.489, 9.482], [2.454, 5.504, 11.083], [2.486, 9.413, 2.041], [0.203, 3.357, 0.746], [8.307, 1.168, 8.34], [6.409, 8.367, 0.788], [2.054, 0.968, 3.517]], "Zn": [[3.09, 10.415, 3.675], [6.571, 9.784, 10.739], [6.573, 6.494, 0.845], [8.927, 2.949, 8.612], [10.566, 5.019, 3.651], [6.992, 7.402, 6.865]]}}, "structure_relaxed_by_dft": {"cubic_cell_side_angstrom": 11.138, "positions_angstrom": {"In": [[6.631, 4.167, 3.406], [3.854, 1.14, 11.102], [9.781, 7.439, 0.772], [1.303, 10.846, 8.397], [1.058, 10.084, 0.64], [10.229, 8.18, 7.855], [7.966, 5.711, 9.108], [8.984, 10.294, 2.045], [3.592, 0.524, 6.482], [0.433, 2.437, 5.886], [0.752, 1.978, 2.294], [5.467, 7.098, 4.26], [1.183, 5.189, 1.467], [6.892, 1.932, 0.595], [6.173, 10.368, 4.542], [2.502, 8.004, 6.566], [9.308, 4.079, 0.485], [8.615, 4.859, 6.055], [4.623, 6.188, 9.334], [1.003, 2.438, 10.234], [3.42, 2.991, 8.463], [0.272, 10.277, 5.271], [4.469, 8.786, 1.392], [6.208, 0.842, 8.303], [8.975, 8.068, 4.305], [4.046, 9.371, 9.249], [9.237, 0.19, 10.078], [5.68, 3.994, 6.483], [8.693, 10.867, 6.818], [1.22, 8.038, 3.12], [3.61, 2.356, 3.674], [2.405, 5.19, 5.165], [1.862, 7.357, 10.231], [8.974, 1.827, 3.821], [0.201, 5.131, 8.105], [4.053, 4.202, 0.829]], "O": [[4.937, 2.32, 1.649], [1.161, 6.198, 6.541], [4.919, 3.725, 4.505], [6.014, 10.002, 8.927], [0.755, 7.575, 1.013], [0.012, 6.926, 9.31], [3.066, 0.835, 8.813], [7.753, 0.063, 3.51], [7.841, 3.256, 4.853], [6.579, 5.721, 5.574], [0.787, 9.208, 7.218], [4.554, 10.41, 0.098], [10.173, 9.697, 0.31], [8.879, 6.629, 7.401], [3.64, 9.738, 7.179], [8.312, 6.111, 11.132], [10.231, 5.519, 1.749], [3.08, 2.981, 10.534], [3.945, 7.757, 10.792], [9.603, 9.159, 5.953], [9.199, 9.791, 8.619], [1.894, 9.521, 9.952], [8.668, 2.349, 10.638], [5.563, 5.117, 10.894], [10.24, 3.751, 6.835], [7.436, 4.098, 7.76], [1.464, 0.637, 6.426], [10.049, 0.84, 5.512], [6.713, 0.005, 6.368], [10.08, 0.939, 2.251], [4.271, 4.744, 7.838], [3.135, 7.403, 8.465], [7.871, 3.245, 1.994], [10.853, 3.119, 3.891], [2.005, 9.121, 4.765], [5.801, 5.881, 2.576], [3.694, 6.773, 5.25], [2.586, 3.739, 2.327], [1.351, 3.388, 8.381], [8.579, 8.225, 2.291], [4.863, 9.029, 3.457], [9.341, 6.08, 4.559], [11.066, 0.895, 9.382], [5.637, 1.819, 10.061], [6.39, 6.991, 8.596], [7.72, 11.082, 0.432], [1.263, 5.985, 3.498], [10.716, 9.315, 3.46], [4.873, 2.086, 7.149], [2.366, 3.183, 5.448], [4.409, 0.465, 4.541], [6.967, 8.378, 5.154], [1.715, 0.926, 0.594], [9.767, 4.481, 9.464], [2.473, 5.493, 11.057], [2.484, 9.386, 2.032], [0.199, 3.361, 0.746], [8.295, 1.164, 8.31], [6.407, 8.354, 0.809], [2.015, 0.951, 3.545]], "Zn": [[3.089, 10.384, 3.657], [6.567, 9.755, 10.715], [6.552, 6.479, 0.839], [8.926, 2.938, 8.571], [10.545, 5.003, 3.645], [6.972, 7.399, 6.843]]}}, "run_times": ["melt and quench on the learned potential PET-MAD-S 1.6, 6 runs (100 to 102 atoms): 2,535 to 4,192 s each on 16 vCPUs (AMD EPYC, Intel Xeon).", "r²SCAN response to a field in our DFT code, 4 runs (100 to 102 atoms): 33 to 39 s each on one H100."]}